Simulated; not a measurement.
{"material": "monolayer GeSe on W(111)", "family": "contacts to monolayer semiconductors", "design": {"channel": "GeSe", "contact": "W", "face": "(111)"}, "system": "monolayer GeSe on W(111)", "channel": "GeSe", "contact": "W", "contact_structure": "bcc", "contact_face": "(111)", "method": "One unstrained sheet on a slab of the contact, relaxed in r²SCAN+rVV10 by our DFT code, with 0.1 eV of Gaussian smearing, from a structure that the learned potential PET-MAD had chosen and relaxed. The Fermi level and the electrostatic potential are from r²SCAN+rVV10 single points in our DFT code. The work of separation is from r²SCAN+rVV10 single points on the whole and its two parts, in our DFT code. The free sheet's HSE06 band edges, from our DFT code, with corrections for spin–orbit coupling and the k-mesh from r²SCAN+rVV10 in VASP 6.6.1 (our patched build), are placed by the electrostatic potential at the sheet's innermost atoms. The values are the cells' weighted mean. The sheet can shift the work function even of this contact's underside, so that is taken from a single point on each bare slab, with the contact's atoms left in place, in r²SCAN+rVV10 in our DFT code. The change in the vacuum level is counted from that bare underside too, so it includes any change that the sheet makes by moving the contact's top atoms.", "check_against_measurements": {"summary": "Against published spectra of 18 monolayers on clean conductors (such as those of Bruix et al.), hole barriers were 0.20 eV off (root mean square, and 0.64 at worst), and the change from one channel to another 0.13 eV off, while three monolayer transistors' electron barriers (Xing et al. and Liu et al.) were 0.16 to 0.63 eV under the calculated ones. The change from one contact to another is much less sure: in those spectra it was 0.23 eV off, no better than predicting no change (0.20), and in devices, mostly of thicker flakes that were calculated as one sheet, it was 0.34 eV off against 0.42, a gain that rests on one laboratory's series, with only 5 of 14 large calculated changes measured at half their size or more. One more measured contact gave no result, as its relaxation didn't settle. A later comparison, with one spectrum each of MoSSe, WSSe, PtTe₂, phosphorene, arsenene and PbI₂ (such as that of Sakano et al.), was worse: their hole barriers were 0.38 eV off (0.73 for phosphorene), and a change of channel 0.41 eV, against 0.73 for predicting none. Beyond those, only the dichalcogenides of Mo and W, PtSe₂, InSe and GaSe were compared. The other properties, the metallic compounds and most of the other contacts weren't.", "properties": {"electron barrier": {"bar": "missed, with an error of 0.23 eV in a change of contact in spectra, against 0.20 for predicting no change, though it met the bar in devices and, over all the spectra, for a change of channel", "least_change_taken_as_resolved": "0.45 eV"}, "hole barrier": {"bar": "missed, with an error of 0.23 eV in a change of contact in spectra, against 0.20 for predicting no change, though it met the bar in devices and, over all the spectra, for a change of channel", "least_change_taken_as_resolved": "0.45 eV"}}, "failed": {"a barrier's change between two contacts, against spectra": "an error in a change of 0.23 eV, against a bar of 0.40 and 0.20 for predicting no change, though it beat that against devices"}}, "limits": "This is an ideal, clean and static contact to an undoped sheet, unlike a metal that is evaporated straight onto one. The free sheet's edges are moved rigidly, which leaves out the contact's screening of the gap and the mixing of their states. Barriers read from transistors can be far lower. Only pure Fe, Co and Ni have spin, and no charge density wave is looked for, though a contact's free top layer can relax into one. A thin slab's work function and the change in its vacuum level swing with its thickness, and the sheet can settle differently on each slab. Here the two slabs' changes are 0.05 eV apart (1.1% of the work function).", "caution": "Some of these results are doubtful; see the notes after them.", "definitions": "The electron barrier is the sheet's conduction edge less the Fermi level, and the hole barrier the Fermi level less its valence edge. The spacing is between the two facing planes of atoms. Each element of the sheet's lower face counts as a plane of its own, and the spacing is to the mean height of whichever lies lower. The work of separation parts the two without letting either relax.", "free_sheet": {"structure": "puckered", "lattice_A": [3.768, 4.628], "ionisation_energy_eV": 5.114, "electron_affinity_eV": 3.244}, "values": {"electron_barrier_eV": 1.124, "hole_barrier_eV": 0.747, "work_function_of_slab_underside_eV": 4.264, "vacuum_level_change_on_adding_sheet_eV": 0.355, "rigid_work_of_separation_J_per_m2": 4.403, "spacing_between_outer_planes_A": 1.116}, "cells": [{"contact_thickness": "9 planes", "contact_strains": [0.0352, -0.0267], "area_A2": 34.88, "weight": 0.5, "values": {"electron_barrier_eV": 1.117, "hole_barrier_eV": 0.754, "work_function_of_slab_underside_eV": 4.231, "vacuum_level_change_on_adding_sheet_eV": 0.379, "rigid_work_of_separation_J_per_m2": 4.378, "spacing_between_outer_planes_A": 1.121}, "largest_force_eV_per_A": 0.009, "structure_from_learned_potential": {"cell_A": [[0.0, 4.628, 0.0], [-7.537, 0.0, 0.0], [0.0, 0.0, 25.756]], "symbols": ["Ge", "Ge", "Se", "Se", "Ge", "Ge", "Se", "Se", "W", "W", "W", "W", "W", "W", "W", "W", "W", "W", "W", "W", "W", "W", "W", "W", "W", "W"], "positions_A": [[-9.203, 2.964, 15.595], [-7.643, 4.795, 18.756], [-9.577, 3.26, 18.087], [-7.562, 5.649, 16.305], [-6.159, 2.567, 14.89], [-4.068, 4.888, 18.064], [-5.774, 3.211, 18.562], [-3.787, 4.72, 15.416], [-3.72, 2.326, 14.043], [-0.057, -0.079, 14.044], [-5.054, 4.664, 13.153], [-1.253, 2.305, 13.081], [-6.28, 2.314, 12.229], [-2.512, 4.628, 12.229], [0.0, 0.0, 11.322], [-3.768, 2.314, 11.322], [-1.256, 2.314, 10.404], [-5.024, 0.0, 10.404], [-2.512, 4.628, 9.495], [-6.28, 2.314, 9.495], [-3.768, 2.314, 8.511], [0.0, 0.0, 8.511], [-5.024, 0.0, 7.727], [-1.256, 2.314, 7.727], [-6.28, 2.314, 7.0], [-2.512, 0.0, 7.0]]}, "structure_after_dft": {"cell_A": [[0.0, 4.628, 0.0], [-7.537, 0.0, 0.0], [0.0, 0.0, 25.756]], "symbols": ["Ge", "Ge", "Se", "Se", "Ge", "Ge", "Se", "Se", "W", "W", "W", "W", "W", "W", "W", "W", "W", "W", "W", "W", "W", "W", "W", "W", "W", "W"], "positions_A": [[-9.398, 3.372, 15.448], [-7.545, 4.567, 18.732], [-9.513, 3.053, 17.908], [-7.426, 5.599, 16.355], [-6.253, 2.512, 14.83], [-3.98, 4.694, 18.247], [-5.668, 2.98, 18.598], [-3.874, 4.828, 15.511], [-3.762, 2.314, 13.981], [-0.068, -0.012, 14.055], [-5.031, 4.648, 13.151], [-1.248, 2.29, 13.135], [-6.28, 2.314, 12.216], [-2.512, 4.628, 12.216], [0.0, 0.0, 11.32], [-3.768, 2.314, 11.32], [-1.256, 2.314, 10.377], [-5.024, 0.0, 10.377], [-2.512, 4.628, 9.509], [-6.28, 2.314, 9.509], [-3.768, 2.314, 8.445], [0.0, 0.0, 8.445], [-5.024, 0.0, 7.743], [-1.256, 2.314, 7.743], [-6.28, 2.314, 7.023], [-2.512, 0.0, 7.023]]}}, {"contact_thickness": "10 planes", "contact_strains": [0.0352, -0.0267], "area_A2": 34.88, "weight": 0.5, "values": {"electron_barrier_eV": 1.131, "hole_barrier_eV": 0.739, "work_function_of_slab_underside_eV": 4.297, "vacuum_level_change_on_adding_sheet_eV": 0.331, "rigid_work_of_separation_J_per_m2": 4.428, "spacing_between_outer_planes_A": 1.112}, "largest_force_eV_per_A": 0.029, "structure_from_learned_potential": {"cell_A": [[0.0, 4.628, 0.0], [-7.537, 0.0, 0.0], [0.0, 0.0, 26.657]], "symbols": ["Ge", "Ge", "Se", "Se", "Ge", "Ge", "Se", "Se", "W", "W", "W", "W", "W", "W", "W", "W", "W", "W", "W", "W", "W", "W", "W", "W", "W", "W", "W", "W"], "positions_A": [[-9.927, 4.882, 15.806], [-7.836, 7.203, 18.967], [-9.543, 5.526, 19.463], [-7.551, 7.038, 16.318], [-5.441, 5.291, 16.495], [-3.875, 7.109, 19.656], [-5.81, 5.573, 18.986], [-3.8, 7.965, 17.206], [-3.821, 2.234, 14.946], [0.044, 0.013, 14.943], [-5.02, 4.617, 13.984], [-1.285, 2.349, 14.055], [-6.28, 2.314, 13.134], [-2.512, 4.628, 13.134], [0.0, 0.0, 12.246], [-3.768, 2.314, 12.246], [-1.256, 2.314, 11.31], [-5.024, 0.0, 11.31], [-2.512, 4.628, 10.408], [-6.28, 2.314, 10.408], [-3.768, 2.314, 9.486], [0.0, 0.0, 9.486], [-5.024, 0.0, 8.502], [-1.256, 2.314, 8.502], [-6.28, 2.314, 7.723], [-2.512, 0.0, 7.723], [0.0, 0.0, 7.0], [-3.768, 2.314, 7.0]]}, "structure_after_dft": {"cell_A": [[0.0, 4.628, 0.0], [-7.537, 0.0, 0.0], [0.0, 0.0, 26.657]], "symbols": ["Ge", "Ge", "Se", "Se", "Ge", "Ge", "Se", "Se", "W", "W", "W", "W", "W", "W", "W", "W", "W", "W", "W", "W", "W", "W", "W", "W", "W", "W", "W", "W"], "positions_A": [[-10.019, 4.837, 15.726], [-7.75, 7.008, 19.15], [-9.454, 5.293, 19.47], [-7.644, 7.128, 16.416], [-5.628, 5.678, 16.343], [-3.788, 6.878, 19.625], [-5.758, 5.365, 18.814], [-3.692, 7.926, 17.24], [-3.837, 2.3, 14.958], [0.006, -0.004, 14.888], [-5.018, 4.61, 14.015], [-1.262, 2.33, 14.028], [-6.28, 2.314, 13.125], [-2.512, 4.628, 13.125], [0.0, 0.0, 12.232], [-3.768, 2.314, 12.232], [-1.256, 2.314, 11.315], [-5.024, 0.0, 11.315], [-2.512, 4.628, 10.383], [-6.28, 2.314, 10.383], [-3.768, 2.314, 9.517], [0.0, 0.0, 9.517], [-5.024, 0.0, 8.442], [-1.256, 2.314, 8.442], [-6.28, 2.314, 7.751], [-2.512, 0.0, 7.751], [0.0, 0.0, 7.038], [-3.768, 2.314, 7.038]]}}], "notes_on_the_results": {"notes": ["in the first cell, the atoms of the sheet's two lowest planes lie from 0.81 to 2.34 Å over the contact's top plane, and the barriers are means over places that differ by up to 0.02 eV", "in the second cell, the atoms of the sheet's two lowest planes lie from 0.80 to 2.32 Å over the contact's top plane, and the barriers are means over places that differ by up to 0.05 eV", "a bond in the sheet has changed by over 10%, so the barriers only say where the free sheet's edges would lie"]}, "run_times": ["starting structure from the learned potential PET-MAD, 2 runs (26 to 28 atoms): 46 to 50 s each on 16 vCPUs (AMD EPYC, Intel Xeon).", "r²SCAN+rVV10 relaxation in our DFT code, 2 runs (26 to 28 atoms): 144 to 168 s each on 16 vCPUs (AMD EPYC).", "r²SCAN+rVV10 single point in our DFT code, 2 runs (26 to 28 atoms): 45 to 54 s each on 16 vCPUs (AMD EPYC).", "r²SCAN+rVV10 single points on the whole and its two parts in our DFT code, 2 runs (26 to 28 atoms): 73 to 155 s each on 16 vCPUs (AMD EPYC, Intel Xeon).", "single point in r²SCAN+rVV10, in our DFT code, 2 runs (18 to 20 atoms): 61 to 139 s each on 8 vCPUs (Intel Xeon)."]}